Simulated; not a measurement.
{"formula": "Ir11Zn6B6", "space_group": "Pmmm", "property": "electric field gradients and quadrupole couplings", "method": {"name": "r²SCAN", "program": "dft", "known_error": "These runs use's own PAW data, which differ from the ground state's."}, "notes": ["The gradients are for atoms at rest. Vzz is the tensor's principal value of largest size. A coupling is the size of eQVzz/h, for the isotope's tabulated quadrupole moment Q (Stone, IAEA, INDC(NDS)-0833, 2021). A site's number counts its element's sites in the structure's order.", "Spin–orbit coupling is left out, which can move the gradients at and beside Ir. In our tests it moved some heavy elements' by next to nothing, and Bi's in Bi₂Se₃ by over half."], "caution": "Some of these results are doubtful; see the notes after them.", "structure": {"cell": {"a": 2.868, "b": 8.595, "c": 11.345}, "sites": [["Ir", "1a", 0, 0, 0], ["Ir", "2r", 0, 0.5, 0.3186], ["Ir", "4u", 0, 0.1746, 0.3578], ["Ir", "4u", 0, 0.2891, 0.1238], ["Zn", "1d", 0.5, 0, 0.5], ["Zn", "1f", 0.5, 0.5, 0], ["Zn", "2p", 0.5, 0.3545, 0.5], ["Zn", "2s", 0.5, 0, 0.2098], ["B", "2o", 0.5, 0.1933, 0], ["B", "4v", 0.5, 0.3156, 0.2703]], "relaxed_in": "r²SCAN", "starting_structure": "a calculated one from the Materials Project"}, "values": {"sites": {"Ir1": {"Vzz_1e21_V_per_m2": 6.89, "asymmetry": 0.7, "Vzz_axis": "along c", "isotope": "191Ir", "quadrupole_coupling_size_MHz": 136, "highest_NQR_line_MHz": 73.3}, "Ir2": {"Vzz_1e21_V_per_m2": 4.83, "asymmetry": 0.04, "Vzz_axis": "along c", "isotope": "191Ir", "quadrupole_coupling_size_MHz": 95.3, "highest_NQR_line_MHz": 47.6}, "Ir3": {"Vzz_1e21_V_per_m2": -11.9, "asymmetry": 0.67, "Vzz_axis": "along a", "isotope": "191Ir", "quadrupole_coupling_size_MHz": 236, "highest_NQR_line_MHz": 126}, "Ir4": {"Vzz_1e21_V_per_m2": 13.4, "asymmetry": 0.23, "Vzz_axis": "at 64° to its shortest bond (to B)", "isotope": "191Ir", "quadrupole_coupling_size_MHz": 265, "highest_NQR_line_MHz": 134}, "Zn1": {"Vzz_1e21_V_per_m2": null}, "Zn2": {"Vzz_1e21_V_per_m2": -2.27, "asymmetry": 0.78, "isotope": "67Zn", "quadrupole_coupling_size_MHz": 6.7, "highest_NQR_line_MHz": 1.84}, "Zn3": {"Vzz_1e21_V_per_m2": -0.67, "asymmetry": 0.73, "isotope": "67Zn", "quadrupole_coupling_size_MHz": 1.98, "highest_NQR_line_MHz": 0.547}, "Zn4": {"Vzz_1e21_V_per_m2": 2.61, "asymmetry": 0.64, "isotope": "67Zn", "quadrupole_coupling_size_MHz": 7.69, "highest_NQR_line_MHz": 2.16}, "B1": {"Vzz_1e21_V_per_m2": 0.19, "asymmetry": 0.35, "isotope": "11B", "quadrupole_coupling_size_MHz": 0.185, "highest_NQR_line_MHz": 0.094}, "B2": {"Vzz_1e21_V_per_m2": 0.38, "asymmetry": 0.02, "isotope": "11B", "quadrupole_coupling_size_MHz": 0.374, "highest_NQR_line_MHz": 0.187}}}, "ground_state": {"method": "r²SCAN", "program": "dft", "energy_above_hull_meV_per_atom": 13, "magnetic_order": "none"}, "notes_on_the_results": {"notes": ["In 10²¹ V/m², Vzz comes out as −0.32 (asymmetry 0.09) at Zn1. That isn't given as a value, since it changes much with the k-points.", "At Ir3, a coarser mesh of k-points changes the gradient by 8%.", "By Löwdin's projections in the DFT code, Ir1's d orbitals hold 8.03 electrons, and dxy + dx²−y² − (dxz + dyz)/2 − dz² is −0.52, with z along the axis of Vzz; Ir3's d orbitals hold 8.23 electrons, and dxy + dx²−y² − (dxz + dyz)/2 − dz² is +0.09, with z along the axis of Vzz; Ir4's d orbitals hold 7.98 electrons, and dxy + dx²−y² − (dxz + dyz)/2 − dz² is −0.32, with z along the axis of Vzz. These counts move charge from anions to cations, so they compare only between sites with like neighbours, and to about 0.03 electron. A positive imbalance makes Vzz more positive, but uneven p orbitals, which aren't counted, often outweigh it.", "The gradient at Ir1, Ir2, Ir3 and Ir4 is less sure than the known error says.", "At Zn2, Zn3, Zn4, B1 and B2, a coarser mesh of k-points may change the gradient by up to a quarter, or by 0.04 × 10²¹ V/m² where it is small."]}, "run_times": {"this_property": ["r²SCAN single point with electric field gradients (23 atoms, 640 k-points): 2.1 min on 4 vCPUs (Intel Xeon).", "r²SCAN single point with electric field gradients on a coarser k-mesh as a check (23 atoms, 288 k-points): 1.7 min on 4 vCPUs (Intel Xeon).", "r²SCAN single point (23 atoms, 288 k-points): 21 s on 16 vCPUs (AMD EPYC).", "Together these used 21 vCPU-minutes."]}}